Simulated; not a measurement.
{"formula": "Y6Ni2Te", "space_group": "Immm", "property": "optical response and colour of a metal", "method": {"name": "r²SCAN", "program": "dft", "known_error": "In our tests on 21 metals, its reflectance near 633 nm missed the measured one by 4 percentage points in the median, but by 19 to 28 in copper, TiN and AuAl₂, and in an earlier test by 38 in VN."}, "notes": ["The spectrum is that of independent particles, without local fields or spin–orbit coupling. The free electrons' damping isn't calculated, but taken as 0.1 eV. The transitions between bands are smeared by 0.1 eV, and their lifetimes, which would smooth peaks and dips, are left out.", "A reflectance is a flat surface's at normal incidence, and the colour is that of its mirror reflection in daylight. They and ε are means over polarisations. The film is free-standing and has that mean ε, and the sunlight is AM1.5G. The sphere is far smaller than the wavelength, and a value for a range is a mean over photon energy.", "The lowest plasmon is taken as the first energy at which ε₁ rises through zero with an ε₂ under 2, or under 5 if that zero is sharp. The strongest peak of energy loss can lie far higher. Over 8 eV ε₁ often grazes zero, so the plasmon can be many eV wide, and another zero could have counted. Its energy hasn't been tested against measurement."], "values": {"unscreened_plasma_energy_of_free_electrons_eV": 1.58, "least_unscreened_plasma_energy_over_polarisations_eV": 1.28, "polarisation_of_plasmon_and_onset": "along c", "lowest_plasmon_eV": 13.76, "interband_onset_eV": null, "reflectance_percent": {"450 nm": 48, "550 nm": 47, "633 nm": 49, "650 nm": 50}, "permittivity_at_633_nm": {"ε1": -0.46, "ε2": 14}, "interband_ε2": {"0.5 eV": 72, "0.75 eV": 48, "1 eV": 36, "1.25 eV": 24, "1.5 eV": 19, "2 eV": 14, "3 eV": 11, "5 eV": 6.3}, "plasmonic_quality_−ε1/ε2_at_633_nm": 0.03, "colour_CIELAB": {"L*": 74, "a*": 1, "b*": 0, "C*": 1}, "sunlight_absorbed_by_an_opaque_piece_percent": 45, "daylight_through_a_10_nm_film_percent": 32, "width_of_hyperbolic_range_eV": 0.0, "absorption_of_a_small_sphere_in_water_um2_per_um3": {"400 to 700 nm": 19, "700 to 1350 nm": 6.7}, "mean_interband_ε2_from_800_to_2500_nm": 37}, "structure": {"cell": {"a": 9.303, "b": 9.902, "c": 10.25}, "sites": [["Y", "8l", 0, 0.291, 0.217], ["Y", "8m", 0.1886, 0, 0.1732], ["Y", "8n", 0.3018, 0.3218, 0], ["Ni", "4g", 0, 0.1359, 0], ["Ni", "4i", 0, 0, 0.3746], ["Te", "2b", 0, 0.5, 0.5], ["Te", "2d", 0.5, 0, 0.5]], "relaxed_in": "r²SCAN", "starting_structure": "a calculated one from the Alexandria database"}, "ground_state": {"method": "r²SCAN", "program": "dft", "energy_above_hull_meV_per_atom": 99, "magnetic_order": "none"}, "notes_on_the_results": {"notes": ["The free electrons' plasma energy is 1.58 eV (1.3 along a, 1.7 along b and 1.7 along c). The plasmon is given for light polarised along c, where the crystal conducts best. That polarisation's ε₁ first rises through zero at 4.52 eV, but with an ε₂ of 5.9 that is too damped to count as a plasmon. The lowest zero that is sharp, or has little loss, is the plasmon at 13.76 eV.", "For light polarised along c, the ε₂ of the transitions between bands is already over 1 at 0.3 eV, the lowest energy that is looked at, so no onset is given. A clear window, in which it stays under 1 just above the plasmon, is looked for only where the plasmon lies under 5 eV.", "At 633 nm, by axis, ε is 2.9 + 13i along a, 0.86 + 14i along b and −5.1 + 14i along c. Depending on the polarisation, it reflects 43% along a, 47% along b and 57% along c, a contrast of 14 points.", "The absorption of a small sphere of it in water has no strong, clear peak between 0.5 and 5 eV, but rises to 68 μm² per μm³ by 5 eV. The sphere's plasmon needs ε₁ near −3.5 and a small ε₂.", "From 1.56 eV to 2.75 eV, ε₁ is negative for one polarisation and positive for another, and that is the widest of several such stretches. But to count as hyperbolic it has to be larger in size than ε₂ in both, and no such range is 0.05 eV wide. Within that stretch it comes nearest at 2.04 eV, where ε is 3.4 + 13i along a, 0.99 + 14i along b and −4.1 + 13i along c."]}, "run_times": {"this_property": ["r²SCAN single point with independent-particle optics (18 atoms, 5×5×5 k-mesh, 329 bands, k·p interpolation between the k-points): 2.0 min on 16 vCPUs (Intel Xeon)."]}}